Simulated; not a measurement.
{"formula": "Bi(SO3)F", "space_group": "P2_1/m", "property": "large polarons", "method": {"name": "r²SCAN, by Fröhlich's model and Feynman's solution of it, from the band masses, the Born charges and the vibrations at Γ", "program": "dft", "known_error": "In our tests on six simple semiconductors and halides, the electrons' coupling lay within 20% of the value that follows from measurements in five (listed by Devreese, arXiv:cond-mat/0004497) and was half of it in CuCl (whose measured phonon we took from memory), and holes, edges of d or f bands and compounds of Pb, Bi or Po weren't tested."}, "notes": ["Spin–orbit coupling is left out. Where an edge is made of the levels of Bi, other than s levels, it can change that carrier's mass severalfold, and the other values change with the mass.", "Masses are in electron masses, at the polar phonons' energy from each band edge, and α is the Fröhlich coupling. The model leaves out short-range forces, which can trap a carrier whatever its α.", "Here k is in the reciprocal vectors of the cell that is given.", "The remaining notes are on the crystal's structure and ground state.", "With spin–orbit coupling a gap in r²SCAN is usually too narrow, so it needn't be nearer the real one than the gap without."], "values": {"electron_frohlich_coupling": 4.5, "electron_polaron_binding_meV": 254, "electron_polaron_mass_m_e": null, "hole_frohlich_coupling": 6.69, "hole_polaron_binding_meV": null, "hole_polaron_mass_m_e": null, "mean_longitudinal_polar_phonon_meV": 52}, "structure": {"cell": {"a": 4.555, "b": 7.05, "c": 6.488, "beta": 89.46}, "sites": [["Bi", "2e", 0.0908, 0.25, 0.1566], ["S", "2e", 0.8598, 0.25, 0.6674], ["O", "2e", 0.1033, 0.25, 0.5039], ["O", "4f", 0.0569, 0.5838, 0.1866], ["F", "2e", 0.6208, 0.25, 0.1953]], "relaxed_in": "r²SCAN", "starting_structure": "a calculated one, made by putting other elements into a structure from the Materials Project or the Crystallography Open Database and relaxing it with the learned potential PET-OMat"}, "ground_state": {"method": "r²SCAN", "program": "dft", "energy_above_hull_meV_per_atom": 105, "magnetic_order": "none"}, "notes_on_the_results": {"notes": ["ε∞ is 3.32 and ε₀ is 17.1, and 1/ε∞ − 1/ε₀, as a mean over directions, is 0.240. The longitudinal polar modes that screen most lie between 27 and 123 meV. One mean stands for them only roughly.", "Electrons, at the zone-boundary point k = (0.5, 0, 0.5): the conductivity mass is 0.88, and α uses ⟨√m⟩² = 1.3. Summed over the polar modes, α is 4.50, and with a mean phonon of 53 meV the length √(ħ/2mω) is 7.5 Å. The polaron is bound by 254 meV, and its mass is 5.1. With the band's anisotropy, the coupling is taken to add to the polaron's mass as α = 5.75 would in a round band. By direction and band, the masses run from about 0.43 to 5.4 or more, so one mass stands for them only roughly. The polaron's mass counts as no value, since at so strong a coupling it rises steeply with any error in α, and the carrier may trap itself. At 0.48 Å⁻¹ from this edge the band is still within 0.04 eV of it, where even the heaviest fitted mass would put it 0.17 eV away. So the band is flatter along that way than the model takes it to be, or has another valley there, and these carriers' values are rough.", "Holes, at a point near k = (0.5, 0.44, 0.5): the conductivity mass is 2.3, and α uses ⟨√m⟩² = 2.8, over 2 bands. Summed over the polar modes, α is 6.69, and with a mean phonon of 53 meV the length √(ħ/2mω) is 5.1 Å. The polaron is bound by 403 meV, and its mass is 110. With the band's anisotropy, the coupling is taken to add to the polaron's mass as α = 8.59 would in a round band. The bands' mixing, which is left out, would make the polaron heavier. By direction and band, the masses run from about 1.2 to 18 or more, so one mass stands for them only roughly. The polaron's binding and mass count as no value, since so strongly coupled a carrier may well trap itself and hop, which a large polaron's model doesn't describe. At the zone-boundary point k = (0.5, 0, 0.5) the valence bands are within 0.02 eV of this edge, which a parabola with that conductivity mass wouldn't be, so the holes' values are rough.", "The remaining notes are on the crystal's structure and ground state.", "Without spin–orbit coupling, a wide gap in r²SCAN of an oxide of Bi is typically within about 10% of the measured edge of absorption."]}, "run_times": {"this_property": ["r²SCAN DFPT Γ-point phonons, permittivity and Born charges with their ground state (12 atoms, 48 k-points, further k-points of its own for the field's response): 35 s on 16 vCPUs (Intel Xeon).", "r²SCAN single point with band energies, 2 runs (12 atoms, 48 k-points): 4 s (bands at 105 k-points) and 5 s (bands at 197 k-points) on 16 vCPUs (AMD EPYC).", "r²SCAN single point with band energies, 2 runs (12 atoms, 48 k-points): 5 s (bands at 1 k-point) and 7 s (bands at 15 k-points) on 4 vCPUs (Intel Xeon).", "Together these used 13 vCPU-minutes."]}}